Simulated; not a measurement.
{"formula": "LaIn2", "space_group": "Fd-3m", "property": "orbital make-up of the electronic states", "method": {"name": "r²SCAN, with Löwdin's projections of the states", "program": "our DFT code", "known_error": "In our tests on 61 crystals, our DFT code and VASP agreed within 0.05 eV on a centre and 1 point on a share nine times in ten, but another choice of orbitals often changes a share by 10 to 60% of itself, and typically moves a centre by 0.1 eV, or by 0.3 for an early metal's d and 0.7 for a metal's p."}, "notes": ["Our DFT code projects the states on free atoms' orbitals, made orthogonal by Löwdin's method, and our own script averages over energy, so counts and shares are approximate.", "A shell's centre is the mean energy of the middle 80% of its filled states, over all its element's atoms, and its marks are the means around their 10% and 90% points. Its count includes its share of the bonds, so a formally empty shell has one too.", "Energies are from the Fermi level, and states are counted down to −12 eV, or −17 for La 5d, In 5s and In 5p. A shell may have gaps between its marks, so its centre is a mean and needn't be a level. Weight in a distant band can pull a mark far out, and the centre too.", "Densities of states are of both spins, and are converged to about 5%, except beside narrow peaks and in dips. Those at the Fermi level are averaged over about 0.1 eV, so beside a steep edge they take in its tail.", "The rest of the states lies in shells that aren't named, such as most elements' outer s, or in no orbital, as between the atoms. Most metals' empty p shells aren't projected on, so their neighbours' counts and shares take in part of that weight.", "The d shell of La is wide enough to take in part of the neighbours' states, so its weight in the filled states and at the Fermi level can be too high.", "The f shell of La is empty in the free atom, so its count is mixed in from other states, and its weight in the filled states and at the Fermi level depends much on the projection.", "These states are calculated without spin–orbit coupling, which would split In 5p."], "caution": "The crystal's structure or ground state is in some doubt; see the notes after the results.", "values": {"filled_shells": {"La 5d": {"electrons_per_atom": 2.2, "centre_eV": -1.65, "lower_mark_eV": -5.3, "upper_mark_eV": -0.2}, "La 4f": {"electrons_per_atom": 0.1, "centre_eV": -1.14, "lower_mark_eV": -3.6, "upper_mark_eV": -0.1}, "In 5s": {"electrons_per_atom": 1.1, "centre_eV": -5.58, "lower_mark_eV": -8.4, "upper_mark_eV": -2.3}, "In 5p": {"electrons_per_atom": 2.0, "centre_eV": -2.77, "lower_mark_eV": -7.1, "upper_mark_eV": -0.5}}, "states_at_the_fermi_level_per_eV_per_atom": 0.66, "mean_states_per_eV_per_atom_in_ranges_from_the_fermi_level": {"−1.5 to 0 eV": 0.58, "−0.3 to 0 eV": 0.71, "0 to 0.3 eV": 0.32, "0 to 1.5 eV": 0.85}, "shares_at_the_fermi_level_percent": {"La 5d": 53, "In 5p": 37, "La 4f": 4, "In 5s": 3, "the rest": 4}, "states_at_the_fermi_level_per_eV_per_atom_of_its_element": {"La 5d": 1.04, "La 4f": 0.082, "In 5s": 0.026, "In 5p": 0.36}}, "structure": {"origin_choice": 2, "cell": {"a": 8.684}, "sites": [["La", "8a", 0.125, 0.125, 0.125], ["In", "16d", 0.5, 0.5, 0.5]], "relaxed_in": "r²SCAN", "starting_structure": "a calculated one from the Alexandria database"}, "ground_state": {"method": "r²SCAN", "program": "our DFT code", "energy_above_hull_meV_per_atom": 42, "magnetic_order": "none"}, "notes_on_the_results": {"notes": ["Within 1.5 eV of the Fermi level the density of states, per eV and atom and averaged over about 0.1 eV, is highest (1.86) at the upper end of that range. Within 1.5 eV of the Fermi level it is lowest (0.26) at +0.20 eV.", "The remaining notes are on the crystal's structure and ground state.", "The crystal lies 42 meV per atom above another structure of this formula, one from the Materials Project in space group Imma."]}, "run_times": {"this_property": ["Our DFT code, r²SCAN single point with density of states (6 atoms, 7×7×7 k-mesh, 13×13×13 k-mesh for the density of states): 24 s on 4 vCPUs (Intel Xeon)."]}}